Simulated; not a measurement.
{"formula": "Na10CaSi12", "space_group": "I-43m", "property": "refractive index and optical absorption", "method": {"name": "r²SCAN by independent particles, moved to HSE06's gap, without excitons, local fields, phonons or spin–orbit coupling", "program": "dft", "known_error": "In our tests on 54 crystals with direct gaps over 1.2 eV, it missed the refractive index measured below the gap by 3% on average, while Abbe numbers were about a quarter too high, and absorption near the edge was often only half the measured."}, "notes": ["The onsets share the error of HSE06's gap. In our tests on 150 semiconductors to which it gave 1 to 4 eV, HSE06 missed the measured gap by 0.3 eV on average, and was up to about 1 eV too narrow in ionic ones.", "The remaining notes are on the crystal's structure and ground state.", "The gap in r²SCAN is typically 20 to 30% too narrow, by our tests."], "caution": "Some of these results are doubtful; see the notes after them.", "values": {"refractive_index_at_long_wavelengths": 3.33, "electronic_permittivity": 11.1, "refractive_index_at_589_nm": 4.22, "abbe_number": null, "onset_of_direct_absorption_at_1_per_μm_eV": 1.53, "onset_above_band_gap_eV": 0.16, "onset_of_direct_absorption_at_10_per_μm_eV": 1.84, "direct_absorption_at_589_nm_per_μm": 21, "efficiency_of_an_ideal_solar_cell_0.5_μm_thick_by_direct_absorption_percent": 27.7}, "structure": {"cell": {"a": 10.14}, "sites": [["Na", "8c", 0.2007, 0.2007, 0.2007], ["Na", "12d", 0.25, 0.5, 0], ["Ca", "2a", 0, 0, 0], ["Si", "24g", 0.0851, 0.0851, 0.7396]], "relaxed_in": "r²SCAN", "starting_structure": "a guess, made by putting other elements into another crystal's structure, and relaxing or resizing it with learned potentials"}, "ground_state": {"method": "r²SCAN", "program": "dft", "energy_above_hull_meV_per_atom": 12, "magnetic_order": "none"}, "notes_on_the_results": {"notes": ["Every transition is moved up by 0.23 eV, which makes the least direct gap 1.49 eV, as in HSE06. The band gap in HSE06 is 1.37 eV, and without phonons nothing is absorbed between the two.", "The transition across r²SCAN's least direct gap, at N, is weak: its Kane energy 2|p|²/m is 0.18 eV, as a mean over polarisations. That is summed over the 2 transitions within about 0.03 eV of the lowest. The first transition at that point whose mean Kane energy is 1 eV or more lies 0.99 eV higher.", "Up to 8 eV, the mean ε₂, smoothed by 0.1 eV, has peaks of 22 at 3.4 eV and 16 at 4.3 eV.", "Light of 589 nm lies above the direct gap, so the index there is the real part of a complex one, which we haven't tested and which can change fast with the wavelength. The index rises by 0.0970 from 656 to 486 nm, for an Abbe number of 33.2, which doesn't count, since the crystal absorbs at or near those wavelengths.", "Sunlight (AM1.5G) offers 33.9 mA/cm² above the band gap of 1.37 eV, of which a film 500 nm thick on a mirror, with no reflection at its front, absorbs 28.0 by direct transitions. With only the radiative loss of a perfect absorber with that gap, a film's efficiency would be 27.7%."]}, "run_times": {"this_property": ["HSE06 single point with band energies (23 atoms, 3×3×3 k-mesh, bands at 4 k-points): 67 s on 16 vCPUs (Intel Xeon).", "r²SCAN single point with independent-particle optics (23 atoms, 32 k-points, 176 bands, k·p interpolation between the k-points): 2.0 min on 4 vCPUs (Intel Xeon).", "r²SCAN single point with independent-particle optics (23 atoms, 32 k-points, 1 k-point for the optics, 39 empty bands): 29 s on 4 vCPUs (Intel Xeon).", "Together these used 28 vCPU-minutes."]}}